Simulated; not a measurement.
{"formula": "FeScF5", "space_group": "P2_1/c", "property": "orbital make-up of the electronic states", "method": {"name": "r²SCAN+U (U = 2.5 eV on Fe), with Löwdin's projections of the states", "program": "our DFT code", "known_error": "In our tests on eleven compounds of Cr to Ni, VASP's U, which acts on other orbitals than our DFT code's, gave the d states 1 to 9 points more of the valence edge, in one made the lowest empty state another band's, and moved the d states' centre up by up to 0.4 eV and the anion's p down by up to 0.6 in the five where those were compared, while another choice of orbitals often changes a share by 10 to 60% of itself."}, "notes": ["Our DFT code projects the states on free atoms' orbitals, made orthogonal by Löwdin's method, and our own script averages over energy, so counts and shares are approximate.", "A shell's centre is the mean energy of the middle 80% of its filled states, over all its element's atoms, and its marks are the means around their 10% and 90% points. Its count includes its share of the bonds, so a formally empty shell has one too.", "What a shell has below the lowest energy that is counted, as in the 2s bands of N, O and F, is left out, so its count can be short.", "Energies are from the valence-band top, and states are counted down to −12 eV. A shell may have gaps between its marks, so its centre is a mean and needn't be a level. Weight in a distant band can pull a mark far out, and the centre too.", "The U lowers the filled states of the shell that it acts on and raises the empty ones, so these figures depend on its size.", "The shares of the highest filled and the lowest empty state are means over any states that are degenerate with them. Those within 0.3 eV can differ, since a flatter band nearby can outweigh that state.", "The rest of the states lies in shells that aren't named, such as most elements' outer s, or in no orbital, as between the atoms. Most metals' empty p shells aren't projected on, so their neighbours' counts and shares take in part of that weight.", "The d shell of Sc is wide enough to take in part of the neighbours' states, so its weight in the filled states can be too high.", "The remaining notes are on the crystal's structure and ground state.", "In our tests on five chlorides and bromides, the gap in r²SCAN with a U was up to 1.5 eV too narrow. We have tested no fluoride, whose gap may be several eV too narrow.", "r²SCAN+U can choose the wrong magnetic order, or give one to a crystal that really has none."], "caution": "The crystal's structure or ground state is in some doubt; see the notes after the results.", "values": {"filled_shells": {"Fe 3d": {"electrons_per_atom": 6.1, "centre_eV": -3.23, "lower_mark_eV": -6.3, "upper_mark_eV": -0.3}, "Sc 3d": {"electrons_per_atom": 1.0, "centre_eV": -5.69, "lower_mark_eV": -6.7, "upper_mark_eV": -4.1}, "F 2p": {"electrons_per_atom": 5.6, "centre_eV": -4.98, "lower_mark_eV": -6.5, "upper_mark_eV": -3.7}}, "shares_within_0.3_eV_of_the_valence_band_top_percent": {"Fe 3d": 94, "F 2p": 4, "the rest": 1}, "shares_within_0.3_eV_of_the_conduction_band_bottom_percent": {"Fe 3d": 64, "Sc 3d": 28, "F 2p": 3, "the rest": 5}, "shares_of_the_highest_filled_state_percent": {"Fe 3d": 95, "F 2p": 4, "the rest": 1}, "shares_of_the_lowest_empty_state_percent": {"Fe 3d": 61, "Sc 3d": 37, "F 2p": 1, "the rest": 1}}, "structure": {"cell": {"a": 5.384, "b": 10.018, "c": 7.849, "beta": 108.1}, "sites": [["Fe", "4e", 0.0072, 0.0018, 0.2865], ["Sc", "4e", 0.4154, 0.2411, 0.1258], ["F", "4e", 0.1313, 0.1098, 0.1065], ["F", "4e", 0.153, 0.1069, 0.5296], ["F", "4e", 0.2843, 0.6303, 0.8361], ["F", "4e", 0.3268, 0.5951, 0.2847], ["F", "4e", 0.3841, 0.2059, 0.8675]], "relaxed_in": "r²SCAN+U (U = 2.5 eV on Fe)", "starting_structure": "a calculated one from the Alexandria database"}, "ground_state": {"method": "r²SCAN+U", "program": "our DFT code", "energy_above_hull_meV_per_atom": 54, "magnetic_order": "antiferromagnetic", "kind_of_order_is_decided_in_this_method": false}, "notes_on_the_results": {"notes": ["The remaining notes are on the crystal's structure and ground state.", "The magnetic order is undecided, since the lowest states are too close to rank with confidence.", "The electrons with a U may settle in several states, and this is the lowest that a search found in this cell."]}, "run_times": {"this_property": ["Our DFT code, r²SCAN+U single point with density of states (28 atoms, 60 k-points, 528-point k-mesh for the density of states, spin-polarised): 3.5 min on 16 vCPUs (Intel Xeon)."]}}